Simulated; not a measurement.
{"formula": "Nb2FeB2", "space_group": "Immm", "property": "magnetic ground state among collinear orders", "method": {"name": "r²SCAN", "program": "dft", "known_error": "On metals of V to Ni other than oxides and halides in our tests, it told rightly whether a magnet has a net moment or is an antiferromagnet in 82 of 96, made strong magnets' net moments 14% too large on average, and gave moments to 13 of 22 that have no magnetic order. Its competing phases and elements may have used any of our builds. Put on one zero, their energies agreed within 0.13 meV per atom in nine of ten, but about one magnetic run in fifty ended in another state."}, "notes": ["The moments are spins alone, and a site's is that within a sphere whose radius is about 0.4 of its atom's shortest bond.", "The polarisation is averaged over about 0.1 eV.", "Moments that are too large can reverse the polarisation's sign, as they do in iron.", "r²SCAN puts the magnetic metals Cr, Fe and Co too low in energy beside many of their compounds, so one that has been made can seem unstable, most of all where that element is among its competing phases.", "In our tests r²SCAN made most magnetic metals' net moments too large, a few by over half. A weak moment can be several times too large, and even a large one may not be real."], "caution": "Some of these results are doubtful; see the notes after them.", "values": {"magnetic_order": "ferromagnetic", "kind_of_order_is_decided_in_this_method": true, "net_moment_μB_per_formula_unit": 2.08, "magnetisation_T": 0.43, "site_moments_μB": {"Fe": 2.09}, "spin_polarisation_at_fermi_level_percent": 32, "list_of_orders": [{"order": "parallel spins", "energy_meV_per_magnetic_atom": 0}, {"order": "spins opposed in half of the Fe–Fe pairs at 3.25 Å, 1/4 at 4.65 Å and none at 4.78 Å", "energy_meV_per_magnetic_atom": 32}, {"order": "spins opposed in none of the Fe–Fe pairs at 3.25 Å, half at 4.65 Å and none at 4.78 Å", "energy_meV_per_magnetic_atom": 43}, {"order": "spins opposed in none of the Fe–Fe pairs at 3.25 Å, all at 4.65 Å and none at 4.78 Å", "energy_meV_per_magnetic_atom": 49}, {"order": "spins opposed in all of the Fe–Fe pairs at 3.25 Å, half at 4.65 Å and none at 4.78 Å", "energy_meV_per_magnetic_atom": 106}]}, "structure": {"cell": {"a": 3.255, "b": 4.777, "c": 7.29}, "sites": [["Nb", "4i", 0, 0, 0.2899], ["Fe", "2b", 0, 0.5, 0.5], ["B", "4g", 0, 0.3097, 0]], "relaxed_in": "r²SCAN", "starting_structure": "a calculated one from the Alexandria database"}, "ground_state": {"method": "r²SCAN", "program": "dft", "energy_above_hull_meV_per_atom": 73}, "notes_on_the_results": {"notes": ["By their coarse meshes of k-points, the list's energies can be several meV off.", "Another structure of this formula, one from the Materials Project in space group P4/mbm, lies 54 meV per atom below the crystal.", "This is the lowest state found from 13 collinear starts. The list's distances and energies, per Fe, are from rougher runs with fewer k-points, on the structure relaxed from parallel spins. With the two compared states relaxed and with the full k-points, the best other state of short period (spins opposed in none of the pairs at 3.25 Å, all at 4.65 Å and none at 4.78 Å) lies 51 meV per Fe higher. An order that turns over less often, as with two layers up and two down, or unevenly, as with one spin in four, lies closer to parallel spins, at +33 meV per Fe with the full k-points, but isn't counted as the best other state. At least one more order whose period is longer than the shortest in its direction lies closer too, and isn't counted either. The list leaves out further states, from +92 up."]}}